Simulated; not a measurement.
{"formula": "NiSc2NpO8", "space_group": "C2/m", "property": "orbital make-up of the electronic states", "method": {"name": "r²SCAN+U (U = 2.4 eV on Ni and 1 eV on Np), with Löwdin's projections of the states", "program": "dft", "known_error": "We haven't tested it with a U on an f shell, and without a U another choice of orbitals often changes a share by 10 to 60% of itself, and typically moves a centre by 0.1 eV, or by 0.3 for an early metal's d and 0.7 for a metal's p."}, "notes": ["The DFT code projects the states on free atoms' orbitals, made orthogonal by Löwdin's method, and our own script averages over energy, so counts and shares are approximate.", "A shell's centre is the mean energy of the middle 80% of its filled states, over all its element's atoms, and its marks are the means around their 10% and 90% points. Its count includes its share of the bonds, so a formally empty shell has one too.", "What a shell has below the lowest energy that is counted, as in the 2s bands of N, O and F, is left out, so its count can be short.", "Energies are from the valence-band top, and states are counted down to −12 eV. A shell may have gaps between its marks, so its centre is a mean and needn't be a level. Weight in a distant band can pull a mark far out, and the centre too.", "The U lowers the filled states of the shell that it acts on and raises the empty ones, so these figures depend on its size.", "In reality the 5f states of Np are much changed by spin–orbit coupling and by correlation, which are left out, so their figures are only a rough guide.", "The shares of the highest filled and the lowest empty state are means over any states that are degenerate with them. Those within 0.3 eV can differ, since a flatter band nearby can outweigh that state.", "The rest of the states lies in shells that aren't named, such as most elements' outer s, or in no orbital, as between the atoms. Most metals' empty p shells aren't projected on, so their neighbours' counts and shares take in part of that weight.", "The d shells of Sc and Np are wide enough to take in part of the neighbours' states, so their weight in the filled states can be too high.", "The remaining notes are on the crystal's structure and ground state.", "In our tests on oxides, the gap in r²SCAN with a U missed measured ones by 0.5 eV on average, and was about as often too wide as too narrow.", "r²SCAN+U can choose the wrong magnetic order, or give one to a crystal that really has none."], "caution": "The crystal's structure or ground state is in some doubt; see the notes after the results.", "structure": {"cell": {"a": 6.943, "b": 6.531, "c": 6.406, "beta": 94.85}, "sites": [["Ni", "2a", 0, 0, 0], ["Sc", "4i", 0.4751, 0, 0.2286], ["Np", "2c", 0, 0, 0.5], ["O", "4g", 0, 0.2909, 0], ["O", "4h", 0, 0.3036, 0.5], ["O", "4i", 0.1776, 0, 0.2373], ["O", "4i", 0.1984, 0, 0.7219]], "relaxed_in": "r²SCAN+U (U = 2.4 eV on Ni and 1 eV on Np)", "starting_structure": "a calculated one from the Alexandria database"}, "values": {"filled_shells": {"Ni 3d": {"electrons_per_atom": 8.0, "centre_eV": -3.6, "lower_mark_eV": -5.2, "upper_mark_eV": -1.2}, "Sc 3d": {"electrons_per_atom": 1.1, "centre_eV": -2.63, "lower_mark_eV": -4.7, "upper_mark_eV": -0.8}, "Np 6d": {"electrons_per_atom": 1.7, "centre_eV": -4.23, "lower_mark_eV": -5.2, "upper_mark_eV": -2.4}, "Np 5f": {"electrons_per_atom": 3.5, "centre_eV": -2.66, "lower_mark_eV": -4.1, "upper_mark_eV": -1.0}, "O 2p": {"electrons_per_atom": 4.7, "centre_eV": -2.57, "lower_mark_eV": -4.7, "upper_mark_eV": -0.7}}, "shares_within_0.3_eV_of_the_valence_band_top_percent": {"O 2p": 87, "Ni 3d": 5, "Sc 3d": 4, "Np 5f": 2, "the rest": 2}, "shares_within_0.3_eV_of_the_conduction_band_bottom_percent": {"O 2p": 30, "Np 5f": 29, "Ni 3d": 29, "Sc 3d": 7, "the rest": 4}, "shares_of_the_highest_filled_state_percent": {"O 2p": 96, "Sc 3d": 2, "Ni 3d": 1, "Np 6d": 1, "the rest": 1}, "shares_of_the_lowest_empty_state_percent": {"Np 5f": 35, "Ni 3d": 29, "O 2p": 23, "Sc 3d": 9, "the rest": 4}, "other_spins_edge_below_the_valence_band_top_eV": 0.02, "other_spins_edge_above_the_conduction_band_bottom_eV": 0.41, "top_and_bottom_have_opposite_spins": false}, "ground_state": {"method": "r²SCAN+U", "program": "dft", "energy_above_hull_meV_per_atom": 144, "magnetic_order": "ferromagnetic", "kind_of_order_is_decided_in_this_method": false}, "notes_on_the_results": {"notes": ["The remaining notes are on the crystal's structure and ground state.", "The magnetic order is undecided, since the lowest states are too close to rank with confidence.", "The gap depends on the order: in r²SCAN+U and on the same k-points, another state, with opposed spins and no net moment, has a gap that is 0.14 eV wider.", "The electrons with a U may settle in several states, and this is the lowest that a search found in this cell."]}, "run_times": {"this_property": ["r²SCAN+U single point with density of states (12 atoms, 180 k-points, 1,296-point k-mesh for the density of states, spin-polarised): 92 s on 16 vCPUs (Intel Xeon)."]}}